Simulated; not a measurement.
{"formula": "CaMoO4", "space_group": "I4_1/amd", "property": "dielectric response", "method": {"name": "r²SCAN perturbation theory, at 0 K", "program": "dft", "known_error": "In our tests against measurements, in r²SCAN, electronic permittivities under 5, in transition metals' compounds, were typically 10% off (4 crystals), and static ones under 20 were 4% off (85, mostly measured at room temperature)."}, "notes": ["The indices and the reflectance, at normal incidence, hold well below the gap and above the vibrations, and the polarisability is by Clausius and Mossotti's relation. A single permittivity is a mean over directions, and the single index and the reflectance follow from the mean electronic permittivity. The principal indices are listed lowest first, and the birefringence is their spread.", "Tensors have x along a and y in the plane of a and b, and a Born tensor is that of the atom at its site's listed position, with a row for each direction of the field.", "The listed frequencies are harmonic, at Γ and transverse, with each degenerate set given once. Stability away from Γ wasn't calculated.", "The remaining notes are on the crystal's structure and ground state.", "In a wide-gap oxide of Ti, V, Nb, Ta, Mo or W, the gap in r²SCAN is typically 0 to 15% below the measured edge of absorption, by our tests."], "caution": "The crystal's structure or ground state is in some doubt; see the notes after the results.", "values": {"static_permittivity": 8.24, "electronic_permittivity": 3.22, "ionic_permittivity": 5.03, "refractive_index": 1.79, "principal_refractive_indices": [1.765, 1.765, 1.849], "birefringence": 0.084, "reflectance_below_the_gap": 0.081, "electronic_polarisability_Å3_per_formula_unit": 9.06, "static_permittivity_tensor": [[6.55, 0, 0], [0, 6.55, 0], [0, 0, 11.6]], "electronic_permittivity_tensor": [[3.11, 0, 0], [0, 3.11, 0], [0, 0, 3.42]], "born_charges_e": [{"site": "Ca", "mean": 2.84, "tensor": [[2.69, 0, 0], [0, 2.69, 0], [0, 0, 3.13]]}, {"site": "Mo", "mean": 3.74, "tensor": [[3.6, 0, 0], [0, 3.6, 0], [0, 0, 4.02]]}, {"site": "O", "mean": -1.65, "tensor": [[-0.75, 0, 0], [0, -2.4, -1.03], [0, -1.0, -1.79]]}], "infrared_active_frequencies_cm-1": [171, 185, 224, 281, 361, 837, 851], "permittivity_that_each_adds": [0.12, 2.48, 1.43, 0.23, 0.01, 0.52, 0.25], "other_optical_frequencies_cm-1": [68, 89, 102, 136, 153, 189, 241, 273, 323, 334, 346, 378, 413, 841, 871, 939, 946], "highest_polar_longitudinal_frequency_cm-1": 949}, "measured": ["Measured on CaMoO4 (I41/a): highest zone-centre phonon 879 cm⁻¹ (spontaneous Raman).", "Measured on CaMoO4 (I41/a): highest zone-centre phonon 877 cm⁻¹ (Raman spectroscopy).", "Measured on CaMoO4 (I41/a): refractive index 1.97.", "Measured on CaMoO4 (powellite, tetragonal, I41/a): refractive index 1.974 (at 589 nm).", "Measured on CaMoO4 (powellite, I41/a): size of the birefringence 0.011 (at 589 nm).", "Measured on CaMoO4 (I41/a): static permittivity 10.79.", "Measured on CaMoO4 (scheelite, I41/a): static permittivity 9.5 (ceramic, microwave, 2% Mo excess, sintered at 1000 C).", "Measured on CaMoO4 (I41/a): static permittivity 9.5 (ceramic, microwave frequency, sintered with Y2O3-Li2O aid)."], "structure": {"origin_choice": 2, "cell": {"a": 7.358, "c": 6.599}, "sites": [["Ca", "4a", 0, 0.75, 0.125], ["Mo", "4b", 0, 0.25, 0.375], ["O", "16h", 0, 0.0615, 0.2095]], "relaxed_in": "r²SCAN", "starting_structure": "a guess, made by putting other elements into another crystal's structure, and relaxing or resizing it with learned potentials"}, "ground_state": {"method": "r²SCAN", "program": "dft", "energy_above_hull_meV_per_atom": 43, "magnetic_order": "none"}, "notes_on_the_results": {"notes": ["Of the 5.03 that the ions add to the mean permittivity, 2.48 comes from the vibration at 185 cm⁻¹ (kinetic energy 70% Ca and 28% O), 1.43 from that at 224 cm⁻¹ (67% Ca and 24% O) and 0.52 from that at 837 cm⁻¹ (81% O and 19% Mo). The lowest vibration that adds 0.1 or more is at 171 cm⁻¹ (79% O and 13% Ca), and adds 0.12. The polar vibrations' mean frequency, weighted by what each adds and taken over inverse squares, is 215 cm⁻¹.", "The lowest optical vibration's kinetic energy is 100% O, and the highest one's 100% O.", "The structure's symmetry forbids piezoelectricity.", "The remaining notes are on the crystal's structure and ground state.", "The crystal lies 43 meV per atom above another structure of this formula, a measured one (COD 1570754) in space group I4_1/a."]}, "run_times": {"this_property": ["r²SCAN DFPT Γ-point phonons, permittivity and Born charges with their ground state (12 atoms, 45 k-points, further k-points of its own for the field's response): 22 s on 16 vCPUs (AMD EPYC)."]}}